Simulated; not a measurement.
{"formula": "Rb2KUO4", "space_group": "C2/m", "property": "refractive index and optical absorption", "method": {"name": "r²SCAN+U by independent particles, moved to HSE06's gap, without excitons, local fields, phonons or spin–orbit coupling", "program": "dft", "known_error": "We have no test on magnets, and in our tests on 54 other crystals with direct gaps over 1.2 eV, it missed the refractive index measured below the gap by 3% on average."}, "notes": ["In a magnet one shift for all transitions is crude, and those within an ion's own shell, which colour many such crystals, are missing. With uranium, spin–orbit coupling could lower the edge by anything from almost nothing to about 1.2 eV, and no value from this spectrum is corrected for that. If p, d or f levels of uranium form a band edge, spin–orbit coupling mixes them, which can brighten a weak or forbidden transition, though not one that parity forbids, and can shrink the spread between polarisations. r²SCAN+U misplaces the f levels of uranium, so the transitions from or to them are unreliable.", "Spin–orbit coupling, which is left out, splits a partly filled f shell, and may change the gap and this spectrum markedly.", "The onsets share the error of HSE06's gap. We have no test on such magnets, and in our tests on four magnetic dioxides of actinides HSE06 missed the measured gap by 0.3 eV on average.", "The remaining notes are on the crystal's structure and ground state.", "The ground state's moments on uranium are the spins alone, without the orbital moments that spin–orbit coupling brings. The real moments on uranium, and their order, may be quite different, or they may vanish.", "In our tests on UO₂, CeO₂ and CeF₃, the gap in r²SCAN+U was about 1 to 3 eV too narrow (against the measured gaps in Chen and Kaltsoyannis, J. Phys. Chem. C 126, 11426, 2022; Lukens et al., Chemical Science, 2023; and Itoh et al., Journal of Luminescence, 2009).", "With spin–orbit coupling a gap in r²SCAN+U is usually too narrow, so it needn't be nearer the real one than the gap without.", "r²SCAN+U can choose the wrong magnetic order, or give one to a crystal that really has none."], "structure": {"cell": {"a": 12.884, "b": 3.599, "c": 6.591, "beta": 103.33}, "sites": [["Rb", "4i", 0.262, 0, 0.7616], ["K", "2a", 0, 0, 0], ["U", "2d", 0, 0.5, 0.5], ["O", "4i", 0.0906, 0, 0.4125], ["O", "4i", 0.4026, 0, 0.2103]], "relaxed_in": "r²SCAN+U (U = 1 eV on uranium)", "starting_structure": "a calculated one from the Alexandria database"}, "values": {"refractive_index_at_long_wavelengths": 1.8, "electronic_permittivity": 3.23, "refractive_index_at_589_nm": 1.83, "refractive_index_at_589_nm_by_polarisation": {"at 28° from a": 1.75, "along b": 1.84, "at 41° from c": 1.88}, "birefringence_at_long_wavelengths": 0.126, "birefringence_at_589_nm": 0.134, "abbe_number": 39, "onset_of_direct_absorption_at_1_per_μm_eV": 4.74, "onset_above_band_gap_eV": 1.1, "onset_of_direct_absorption_at_10_per_μm_eV": 5.64, "direct_absorption_at_589_nm_per_μm": 0, "efficiency_of_an_ideal_solar_cell_0.5_μm_thick_by_direct_absorption_percent": 0.0}, "ground_state": {"method": "r²SCAN+U", "program": "dft", "energy_above_hull_meV_per_atom": 0, "magnetic_order": "antiferromagnetic"}, "notes_on_the_results": {"notes": ["Every transition is moved up by 1.37 eV, which makes the least direct gap 3.65 eV, as in HSE06. That is also its band gap, to within 0.02 eV.", "The transition across r²SCAN+U's least direct gap is forbidden or nearly so: its Kane energy 2|p|²/m is under 0.01 eV. The first transition at that point whose mean Kane energy is 1 eV or more lies 2.64 eV higher.", "Direct absorption that is under 1 per μm, but can still matter in a thick piece, begins at the least direct gap of 3.65 eV.", "Some polarisation reaches 1 per μm at 4.27 eV, and at 5.28 eV all of them do, a spread of 1.01 eV. The first polarisation lies at 47° from c and the last at 36° from a, 89° apart. In between, the strongest absorption falls back to 0.72 per μm, at 5.12 eV.", "Up to 11 eV, the mean ε₂, smoothed by 0.1 eV, has peaks of 2.5 at 6.4 eV, 2.6 at 7.1 eV, 3.8 at 7.9 eV and 3.9 at 8.4 eV."]}, "run_times": {"this_property": ["HSE06 single point with band energies, 2 runs (16 atoms, 36 k-points, bands at 6 k-points, spin-polarised): 7.7 to 9.0 min each on 16 vCPUs (Intel Xeon).", "PBEsol+U single point, 2 runs (16 atoms, 12 k-points, spin-polarised): 14 to 18 s each on 4 vCPUs (Intel Xeon).", "PBEsol+U search for the lowest filling of the orbitals (16 atoms, 12 k-points, spin-polarised, light settings): 56 s on 4 vCPUs (Intel Xeon).", "r²SCAN+U single point with independent-particle optics, 2 runs (16 atoms, 144 k-points, spin-polarised): 61 s (1 k-point for the optics, 50 empty bands) and 42 min (83 empty bands, k·p interpolation between the k-points) on 16 vCPUs (Intel Xeon).", "Together these used 16 vCPU-hours."]}}